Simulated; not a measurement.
{"material": "amorphous Al₉₂Zr₈ oxide", "nominal_atomic_percent": {"Al": 36.22, "O": 60.63, "Zr": 3.15}, "how_its_cells_were_made": "The learned potential PET-MAD-S 1.6 cooled 6 melts of about 100 atoms (starting temperature 3000 to 3300 K) at 67 to 72 K/ps, with its pressure corrected to DFT's, to 45% of their starting temperature, and then to 300 K in a few ps. VASP, in r²SCAN+rVV10 without spin, then relaxed each glass's atoms and volume at 0 K. Springs kept the hot anions from pairing. So fast a quench leaves more disorder than a real glass has, and the composition may really crystallise or unmix.", "cell": "Number 3 of 6. One cell's values scatter about the glass's.", "atoms_in_the_cell": {"Al": 36, "O": 60, "Zr": 3}, "structure": {"method": "A learned potential's quench, last relaxed in r²SCAN+rVV10 by our DFT code.", "cubic_cell_side_angstrom": 10.212, "positions_angstrom": {"Al": [[6.18, 4.57, 6.12], [8.67, 0.73, 0.95], [0.62, 6.46, 4.79], [5.04, 7.77, 0.49], [2.99, 9.93, 0.7], [3.6, 5.5, 1.69], [7.38, 8.83, 9.29], [3.48, 9.03, 5.85], [7.8, 9.25, 5.34], [1.11, 5.63, 9.95], [0.14, 9.29, 3.02], [3.78, 5.16, 8.14], [1.0, 0.76, 8.82], [0.97, 3.94, 4.69], [0.62, 9.71, 6.05], [7.15, 1.3, 4.02], [1.73, 3.58, 7.6], [10.06, 8.54, 10.04], [3.54, 2.29, 9.55], [5.21, 9.29, 3.33], [2.6, 8.05, 2.76], [8.72, 3.65, 0.6], [8.07, 5.8, 9.59], [10.15, 2.19, 3.06], [8.37, 4.32, 3.78], [5.46, 4.16, 0.46], [5.9, 0.74, 1.16], [5.07, 10.02, 8.53], [5.21, 3.54, 3.63], [9.07, 4.75, 6.76], [2.26, 8.05, 8.36], [9.32, 1.99, 6.24], [3.71, 5.98, 4.76], [5.29, 7.43, 7.25], [4.21, 2.16, 6.38], [8.74, 7.44, 7.07]], "O": [[1.08, 7.77, 3.72], [9.76, 8.25, 1.53], [4.96, 5.99, 0.61], [8.93, 8.34, 8.65], [5.8, 8.09, 9.01], [6.84, 0.25, 8.34], [7.81, 4.8, 5.51], [3.31, 3.65, 6.88], [7.06, 7.94, 6.48], [4.63, 9.17, 7.14], [8.14, 0.86, 5.48], [5.88, 8.19, 2.15], [9.49, 2.73, 4.59], [1.92, 9.7, 2.21], [3.58, 9.05, 4.02], [1.89, 8.62, 6.67], [2.07, 5.36, 5.05], [9.16, 3.39, 2.23], [2.91, 1.48, 0.73], [8.21, 5.85, 7.9], [10.07, 0.1, 9.98], [8.48, 3.05, 7.45], [5.73, 2.26, 0.16], [1.83, 2.3, 8.77], [4.79, 9.9, 0.08], [7.7, 5.68, 2.8], [0.43, 3.66, 6.44], [4.25, 2.36, 4.49], [0.91, 0.12, 4.44], [1.89, 5.04, 8.49], [2.25, 9.68, 9.16], [7.27, 1.13, 2.27], [5.9, 2.89, 6.72], [5.07, 4.89, 4.76], [10.04, 5.11, 4.01], [4.44, 1.46, 8.18], [8.58, 8.76, 3.71], [3.37, 8.13, 1.08], [6.28, 9.94, 4.51], [1.02, 7.35, 9.44], [5.43, 5.57, 7.39], [4.65, 0.52, 2.48], [7.16, 4.38, 10.15], [9.97, 6.33, 6.34], [9.8, 0.69, 2.31], [3.51, 6.52, 3.11], [7.4, 9.8, 0.52], [3.61, 6.96, 8.31], [6.87, 3.07, 3.87], [1.6, 2.68, 3.56], [9.38, 8.81, 6.11], [0.27, 0.88, 7.14], [4.19, 3.96, 9.42], [7.62, 7.21, 0.24], [3.18, 0.68, 5.77], [4.2, 7.31, 5.73], [8.48, 2.12, 10.04], [9.63, 5.03, 10.11], [2.03, 5.3, 1.11], [4.62, 4.01, 2.06]], "Zr": [[6.85, 2.22, 8.51], [2.85, 0.98, 3.71], [7.87, 7.51, 2.25]]}}, "density": {"method": "The volume that VASP's r²SCAN+rVV10 gave after the learned potential's quench.", "known_error": "It was 4% from the measured density (root mean square) in 45 oxide glasses and dense films.", "g_per_cm3": 3.44}, "thermal_conductivity": {"method": "Calculated by the harmonic theory of Allen and Feldman, in r²SCAN+rVV10 without spin, by our plane-wave PAW DFT code. That relaxed the cell's atoms again at its volume, to 0.003 eV/Å, and found its force constants by perturbation theory, at 500 eV and Γ. They were interpolated to 4×4×4 wavevectors, with the long-ranged forces of the Born charges. A mode's diffusivity sums its couplings to the others by the heat flux, and we gave that sum's delta function a Gaussian's standard deviation of 1.5 meV, which is four spacings of the lower half of the modes. The modes have Bose–Einstein statistics, and the structure is frozen at every temperature. Anharmonicity, the long free paths of sound waves, any electrons' heat and a film's interfaces are left out.", "known_error": "It usually reads low, and it failed its check on films. For about 55 bulk oxide glasses at room temperature, it gave a median 0.8 of the measured value, and 0.65 to 1.1 for eight in ten. About a quarter of those were measured as diffusivities, which we multiplied by our own heat capacities. For 19 oxide and nitride films the median was 0.8 too, but that range was 0.5 to 1.6, and it predicted the changes between one laboratory's films no better than assuming none. In–Zn and In–Ga–Zn oxides read 0.45 to 0.75, and no oxide of Hf or Zr could be checked. Other temperatures are nearly unchecked, and the cold values can be much lower still, as Si₃N₄'s was at 100 K.", "cautions": ["Some of these results are doubtful; see the notes after them."], "at_300_k_w_per_m_k": 1.5, "along_x_y_and_z_at_300_k_w_per_m_k": [1.4, 1.63, 1.48], "by_temperature_w_per_m_k": {"100 K": 0.56, "150 K": 0.899, "200 K": 1.16, "250 K": 1.36, "300 K": 1.5, "400 K": 1.69, "500 K": 1.8, "600 K": 1.86}, "notes_on_the_results": {"cautions": ["In this cell, halving or doubling the Gaussian changes the value at 100 K by 12%."]}}, "dielectric_response": {"method": "Perturbation theory in r²SCAN+rVV10 by our DFT code, on a shifted 2×2×2 mesh, with the ions' part from the harmonic modes at Γ. One soft mode can dominate that part in a cell.", "known_error": "These weren't themselves checked against measurements. In 356 oxide cells both constants were a median 2% above those of a method in VASP, whose static constant erred by about 25% against measured oxides. That one was 1.6 to 1.8 times too high for five of nine films with much La or Zr, and only 0.4 to 0.6 of the four highest measured constants, those of Nb₂O₅, SrTa₂O₆, LaLuO₃ and a bismuth borate.", "electronic_dielectric_constant": 3.01, "static_dielectric_constant": 9.51, "mean_born_charges_e": {"Al": 2.81, "O": -1.91, "Zr": 4.46}}, "run_times": ["r²SCAN+rVV10 relaxation, perturbation theory with a field and Allen–Feldman sums in our DFT code (99 atoms): 359 s on 16 vCPUs (AMD EPYC)."]}